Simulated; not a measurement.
{"formula": "KHg(OCN)3", "space_group": "Pnma", "property": "effective masses", "method": {"name": "r²SCAN without spin–orbit coupling or phonons, as the bare bands' conductivity masses, averaged over each edge's carriers at 300 K", "program": "The DFT code and BoltzTraP2 26.3.1"}, "notes": ["A carrier's mass is the harmonic mean over directions.", "The distance to the next band is the least at one k-point, among the states within 0.1 eV of the edge.", "A density-of-states mass gives the effective density of states at 300 K, and can lie under the conductivity mass where a band isn't parabolic.", "Values are capped at 50 mₑ. A heavier mass is only rough, and the interpolation's noise can make it far too light.", "Coordinates of k are in the reciprocal axes of the conventional cell.", "The remaining notes are on the crystal's structure and ground state.", "The gap in r²SCAN is typically 20 to 30% too narrow, by our tests."], "caution": "Some of these results are doubtful; see the notes after them.", "values": {"electron_mass_mₑ": 5.5, "electron_masses_by_direction_mₑ": {"along b": 3.1, "along c": 6.2, "along a": 15}, "electron_density_of_states_mass_mₑ": 3.7, "effective_density_of_conduction_states_at_300_K_per_cm3": 1.8e+20, "conduction_bottom_at": "Γ", "distance_to_the_next_conduction_band_eV": 0.0, "hole_mass_mₑ": 5.1, "hole_masses_by_direction_mₑ": {"along a": 3.2, "along b": 3.7, "along c": "over 50"}, "hole_density_of_states_mass_mₑ": 9.8, "effective_density_of_valence_states_at_300_K_per_cm3": 7.7e+20, "valence_top_at": "near k = (0.5, 0.26, 0.25)", "distance_to_the_next_valence_band_eV": 0.0}, "structure": {"cell": {"a": 10.394, "b": 3.963, "c": 17.456}, "sites": [["K", "4c", 0.09, 0.25, 0.1616], ["Hg", "4c", 0.1494, 0.25, 0.5364], ["C", "4c", 0.1269, 0.25, 0.371], ["C", "4c", 0.1204, 0.25, 0.9664], ["C", "4c", 0.1192, 0.25, 0.7013], ["O", "4c", 0.029, 0.25, 0.9245], ["O", "4c", 0.0406, 0.25, 0.7505], ["O", "4c", 0.1876, 0.25, 0.3136], ["N", "4c", 0.06, 0.25, 0.4275], ["N", "4c", 0.2028, 0.25, 0.6536], ["N", "4c", 0.2104, 0.25, 0.009]], "relaxed_in": "r²SCAN", "starting_structure": "a measured one from the Crystallography Open Database"}, "ground_state": {"method": "r²SCAN", "program": "dft", "energy_above_hull_meV_per_atom": 191, "magnetic_order": "none"}, "notes_on_the_results": {"notes": ["Holes, whose edge lies at a point near k = (0.5, 0.26, 0.25): 3.20 mₑ along a, 3.72 along b and 95 along c, with a harmonic mean of 5.06. Their density-of-states mass, with all bands and valleys, is 9.78 mₑ. Two bands meet at the edge, to within 5 meV."], "on_the_method": {"known_error": "We have no test on bands as narrow as its electrons' and holes', whose masses depend strongly on the functional, and whose real carriers often hop as small polarons."}}, "run_times": {"this_property": ["r²SCAN single point with band energies, 6 runs (44 atoms, 16 k-points): from 14 s (bands at 16 k-points) to 1.8 min (bands at 320 k-points) on 16 vCPUs (AMD EPYC), summing to 6.0 min.", "r²SCAN single point with band energies (44 atoms, 16 k-points, bands at 1 k-point): 26 s on 4 vCPUs (Intel Xeon).", "BoltzTraP2, band interpolation and Boltzmann transport (44 atoms, 12 bands, 305 irreducible k-points): 8 s on 4 vCPUs (AMD EPYC).", "Together these used 99 vCPU-minutes."]}}